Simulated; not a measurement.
{"formula": "LiSrRhH6", "space_group": "F-43m", "property": "orbital make-up of the electronic states", "method": {"name": "r²SCAN, with Löwdin's projections of the states", "program": "our DFT code", "known_error": "In our tests on 61 crystals, our DFT code and VASP agreed within 0.05 eV on a centre and 1 point on a share nine times in ten, but another choice of orbitals often changes a share by 10 to 60% of itself, and typically moves a centre by 0.1 eV, or by 0.3 for an early metal's d and 0.7 for a metal's p."}, "notes": ["Our DFT code projects the states on free atoms' orbitals, made orthogonal by Löwdin's method, and our own script averages over energy, so counts and shares are approximate.", "A shell's centre is the mean energy of the middle 80% of its filled states, over all its element's atoms, and its marks are the means around their 10% and 90% points. Its count includes its share of the bonds, so a formally empty shell has one too.", "Energies are from the valence-band top, and states are counted down to −12 eV. A shell may have gaps between its marks, so its centre is a mean and needn't be a level. Weight in a distant band can pull a mark far out, and the centre too.", "The shares of the highest filled and the lowest empty state are means over any states that are degenerate with them. Those within 0.3 eV can differ, since a flatter band nearby can outweigh that state.", "The rest of the states lies in shells that aren't named, such as most elements' outer s, or in no orbital, as between the atoms. Most metals' empty p shells aren't projected on, so their neighbours' counts and shares take in part of that weight.", "The empty d shell of Sr is projected on for the shares, and not for the counts.", "The d shell of Sr is wide enough to take in part of the neighbours' states, so its weight in the filled states can be too high.", "The remaining notes are on the crystal's structure and ground state.", "The gap in r²SCAN is typically 20 to 30% too narrow, by our tests."], "values": {"filled_shells": {"Rh 4d": {"electrons_per_atom": 8.4, "centre_eV": -0.92, "lower_mark_eV": -3.5, "upper_mark_eV": 0.0}, "H 1s": {"electrons_per_atom": 1.3, "centre_eV": -1.65, "lower_mark_eV": -3.9, "upper_mark_eV": -0.2}}, "shares_within_0.3_eV_of_the_valence_band_top_percent": {"Rh 4d": 79, "H 1s": 15, "Sr 4d": 4, "the rest": 2}, "shares_within_0.3_eV_of_the_conduction_band_bottom_percent": {"Sr 4d": 35, "Rh 4d": 35, "H 1s": 24, "the rest": 6}, "shares_of_the_highest_filled_state_percent": {"Rh 4d": 80, "H 1s": 15, "Sr 4d": 3, "the rest": 2}, "shares_of_the_lowest_empty_state_percent": {"Rh 4d": 36, "Sr 4d": 34, "H 1s": 24, "the rest": 6}}, "structure": {"cell": {"a": 7.294}, "sites": [["Li", "4a", 0, 0, 0], ["Sr", "4b", 0.5, 0.5, 0.5], ["Rh", "4c", 0.25, 0.25, 0.25], ["H", "24g", 0.0233, 0.25, 0.25]], "relaxed_in": "r²SCAN", "starting_structure": "a calculated one, made by putting other elements into a structure from the Materials Project or the Crystallography Open Database and relaxing it with the learned potential PET-OMat"}, "ground_state": {"method": "r²SCAN", "program": "our DFT code", "energy_above_hull_meV_per_atom": 0, "magnetic_order": "none"}, "run_times": {"this_property": ["Our DFT code, r²SCAN single point with density of states, 2 runs (9 atoms, 6×6×6 k-mesh, 13×13×13 k-mesh for the density of states): 7 s each on 4 vCPUs (AMD EPYC).", "Of these, the runs added for the analysis of the shells (methods run: r²SCAN) used 28 vCPU-seconds.", "Of these, the runs added for the analysis of the band edges (methods run: r²SCAN) used 28 vCPU-seconds.", "A calculation may also rest on runs that weren't added for it."]}}